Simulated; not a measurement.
{"formula": "CaAuSb", "space_group": "P6_3mc", "property": "surface energy and work function", "of": {"face": "(1 0 -1 0)", "termination": "AuSb, with 2 Ca at 1.34 Å beneath it as cut"}, "method": {"name": "r²SCAN on a slab", "program": "dft", "known_error": "In our r²SCAN tests, work functions were 0.2 eV too low on average and up to 0.7 (37 faces of 16 crystals), and five elements' mean surface energies within 21% of measurement; compounds' are untested."}, "notes": ["The surface stress is rough: in our test on one face of a metal, it went from 0.8 to 1.9 N/m with the mesh and the thickness.", "The slab is bare and stoichiometric. A learned potential (PET-OMat) chose its cut and starting positions, from which r²SCAN relaxed it, with its middle held. A reconstruction may have been missed, and no other thickness was tried.", "The values leave out spin–orbit coupling."], "caution": "Some of these results are doubtful; see the notes after them.", "values": {"surface_energy_J_per_m2": 0.87, "work_function_eV": 4.02, "tensile_surface_stress_averaged_over_directions_N_per_m": 0.1, "outer_atoms_move_out_from_slab_middle_A": {"Au": -0.33, "Sb": 0.12}}, "structure": {"cell": {"a": 4.652, "c": 8.045}, "sites": [["Ca", "2a", 0, 0, 0], ["Au", "2b", "1/3", "2/3", 0.2132], ["Sb", "2b", "1/3", "2/3", 0.7688]], "relaxed_in": "r²SCAN", "starting_structure": "a calculated one from the Materials Cloud three-dimensional crystals database, as copied in the data set Massive Atomic Diversity", "slab": {"atoms": 24, "thickness_A": 16.1, "surface_cell": {"a": 4.65, "b": 8.05, "gamma": 90.0}}}, "ground_state": {"method": "r²SCAN", "program": "dft", "energy_above_hull_meV_per_atom": 0, "magnetic_order": "none"}, "notes_on_the_results": {"notes": ["Relaxing forms new Au–Sb bonds of 2.67 Å in place of severed ones.", "It moves Au atoms by up to 1.0 Å, so the values are of a face that has rearranged, and may no longer end as it was cut.", "The cut breaks 10.7 Au–Sb (2.72 Å), 10.7 Ca–Au (3.19 to 3.54 Å) and 10.7 Ca–Sb (3.27 to 3.45 Å) bonds per nm², for the two new faces together.", "Another cut of this face gives 0.84 J/m²."]}, "run_times": {"this_property": ["The learned potential PET-OMat, first guess at the structure, which DFT may not use (6 atoms): 9 s on 4 vCPUs (AMD EPYC).", "The learned potential PET-OMat, screening and relaxations of candidate slabs, 3 runs (at most 112 atoms): from 30 s (1 face) to 4.6 min (13 faces) on 16 vCPUs (AMD EPYC), summing to 6.1 min.", "r²SCAN relaxation in a fixed cell, 6 runs (cell with vacuum): from 18 s (12 atoms, 64 k-points, 6 steps) to 5.5 min (60 atoms, 16 k-points, 8 steps) on 16 vCPUs (AMD EPYC), summing to 9.7 min.", "r²SCAN single point, 7 runs: from 33 s (12 atoms, 756 k-points) to 3.9 min (60 atoms, 30 k-points, cell with vacuum) on 16 vCPUs (AMD EPYC), summing to 8.7 min.", "r²SCAN single point, 4 runs: from 20 s (6 atoms, 1,296 k-points) to 1.9 min (6 atoms, 1,380 k-points) on 4 vCPUs (AMD EPYC), summing to 4.2 min.", "r²SCAN single point with band energies (24 atoms, 84 k-points, bands at 22 k-points, cell with vacuum): 76 s on 16 vCPUs (AMD EPYC).", "Together these used 7.2 vCPU-hours.", "These runs were for 6 cuts of its faces together."]}}